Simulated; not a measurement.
{"formula": "MoNi4Pt3", "space_group": "I4/mmm", "property": "magnetocrystalline anisotropy and orbital moments", "method": {"name": "r²SCAN with spin–orbit coupling, in the projected form, by second variation, summed by tetrahedra, without the spins' canting", "program": "dft", "known_error": "On 20 ferromagnetic metals in our tests, given their measured structures and orders, it had the measured easy direction for 16 and the anisotropy constant within a factor of two for 10, but another order can reverse its sign. r²SCAN has no unique form for spins that can tilt. On 60 random magnets with small cells, in the DFT code but with smearing, older PAW data and coarser k-meshes, the spin–orbit part in its multicollinear form, which we trust less, differed from the projected form's by a median of 21%, and had the other sign for 6."}, "notes": ["In the calculated order, spins are opposed in all of the Ni–Ni pairs at 2.70 Å and in none at 3.46 Å. The real crystal's pattern can be another.", "With so heavy an element, second variation can be a third off a self-consistent result.", "The anisotropy is for 0 K, and includes the dipolar energy. We haven't tested the orbital moments against measurements."], "caution": "The crystal's structure or ground state is in some doubt; see the notes after the results.", "values": {"anisotropy_constant_MJ_per_m3": -1.83, "anisotropy_energy_meV_per_magnetic_atom": -0.3, "easy_plane_at_right_angles_to": "c", "direction_is_clear_of_the_k_point_error": true, "orbital_moments_μB": {"spins along c": {"Ni": 0.022}, "spins along a": {"Ni": 0.009}}}, "structure": {"cell": {"a": 3.815, "c": 14.198}, "sites": [["Mo", "2a", 0, 0, 0], ["Ni", "8g", 0, 0.5, 0.1217], ["Pt", "2b", 0, 0, 0.5], ["Pt", "4e", 0, 0, 0.2524]], "relaxed_in": "r²SCAN", "starting_structure": "a calculated one from the Alexandria database"}, "ground_state": {"method": "r²SCAN", "program": "dft", "energy_above_hull_meV_per_atom": 84, "magnetic_order": "antiferromagnetic", "kind_of_order_is_decided_in_this_method": false}, "notes_on_the_results": {"notes": ["Spin–orbit coupling is added to the collinear state by second variation. In r²SCAN the spin moments within atomic spheres are Ni ±0.38 μB.", "The spins lie in the plane at right angles to c. Along c they cost 0.296 meV per magnetic atom more, so K = −1.83 MJ/m³, to within about 0.09 from the k-points and how they are summed.", "In meV per magnetic atom, the energy along a less that along c is made of −0.269 from spin–orbit coupling in second variation with smearing, −0.027 from removing the smearing and +0.001 from the dipolar fields between the atoms (without a sample's shape). Half the change in each element's spin–orbit energy is Mo +0.058, Ni +0.079, Pt −0.332. That splits what two elements cause together equally between them, and would add up to the first part if second order were exact.", "Orbital moments are means over a site's atoms, projected on orthogonalised (Löwdin) atomic orbitals, in second variation, and positive where parallel to the atom's spin.", "The dipolar part is summed over the spin density of the run without spin–orbit coupling. It leaves out each atom's field on itself, taking an atom to be all the points that lie nearest to it.", "In its projected form, r²SCAN sees the spin density only along the direction that is being tested, so a tilt of the spins away from that direction has no exchange field. Symmetry lets the spins cant when they lie along some of these directions. The projected form leaves out the energy of that canting, which can exceed the whole anisotropy, and reverse its sign.", "The finest k-mesh has 13,824 points. The directions' energies are summed on it by tetrahedra, which have no smearing but converge more slowly with the k-mesh. The density, the spin and orbital moments and the elements' shares have a Gaussian smearing of 0.1 eV. The PAW data and the cutoff, of 627 eV, are the defaults of the DFT code.", "The remaining notes are on the crystal's structure and ground state.", "The magnetic order is undecided, since the lowest states are too close to rank with confidence. DFT often gives a metal weak moments that the real one lacks, so this one's may not be real."]}, "run_times": {"this_property": ["r²SCAN single point (8 atoms, 512 k-points, spin-polarised): 52 s on 8 vCPUs (Intel Xeon).", "NumPy and SciPy, dipolar sum over the spin density: 5 s on 8 vCPUs (Intel Xeon).", "r²SCAN single point with force-theorem magnetic anisotropy, continued from the converged state, 3 runs (8 atoms, 512 k-points, spin-polarised): from 1.7 min to 16 min (13,824-point k-mesh for the non-self-consistent bands) on 8 vCPUs (Intel Xeon), summing to 24 min.", "Together these used 3.4 vCPU-hours."]}}